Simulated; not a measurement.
{"formula": "K2YGaI6", "space_group": "R3", "property": "relaxed structure and formation energy", "method": {"name": "r²SCAN+rVV10", "program": "our DFT code"}, "notes": ["A learned potential took the relaxation's first steps, and DFT finished it. No distortion of lower symmetry was looked for, except any that an order of spins or orbitals brings, so the crystal may be unstable against one.", "The values with spin–orbit coupling rest on a further run, with no atom moved. All the others leave it out. In our tests on six compounds, our DFT code and VASP differed by 0.01 eV per atom on average in the coupling's effect on the formation energy.", "The hull is built from a list of measured and predicted phases of these elements, in the same method. Most of those were relaxed by a learned potential and then loosely by DFT, which in a few left the potential's cell as it was.", "In our tests the cohesive energies of 22 transition metals missed by 0.4 eV per atom on average, and a compound carries its elements' errors in proportion.", "A label such as K1 counts that element's sites, in the structure's order.", "Our list of phases has no other structure of this formula, so none was compared.", "The gap of a halide in r²SCAN+rVV10 is typically 25 to 35% too narrow, by our tests."], "values": {"formation_energy_eV_per_atom": -1.358, "energy_above_hull_meV_per_atom": 66, "cohesive_energy_eV_per_atom": 3.15, "band_gap_eV": 2.82, "gap_is_direct": false, "least_direct_gap_eV": 2.91, "density_g_per_cm3": 3.85, "volume_Å3_per_atom": 43.04, "magnetic_order": "none", "formation_energy_with_spin_orbit_eV_per_atom": -1.342, "band_gap_with_spin_orbit_eV": 2.75, "least_direct_gap_with_spin_orbit_eV": 2.82, "dimensions_of_bonding": 3, "is_polar": true, "nearest_neighbours_Å": {"Y–I": 3.02, "Ga–I": 3.18, "K–I": 3.46}, "neighbours": {"K1": "6 I (3 at 3.47 and 3 at 3.60 Å)", "K2": "6 I (3 at 3.46 and 3 at 3.63 Å)", "Y": "6 I (3 at 3.02 and 3 at 3.04 Å) [YI₆ octahedron]", "Ga": "6 I (3 at 3.18 and 3 at 3.28 Å) [GaI₆ octahedron, angles 86 to 98°]", "I1": "1 Y at 3.02 Å, 1 Ga at 3.28 Å and 2 K at 3.46 and 3.60 Å", "I2": "1 Y at 3.04 Å, 1 Ga at 3.18 Å and 2 K at 3.47 and 3.63 Å"}, "lowest_mixture_of_other_formulas": [{"formula": "K2YI5", "space_group": "Pnma", "share_of_atoms": 0.6, "formation_energy_eV_per_atom": -1.67, "structure_is_by_analogy": true}, {"formula": "KGaI3", "space_group": "P2_1/c", "share_of_atoms": 0.25, "formation_energy_eV_per_atom": -1.038, "structure_is_from": "OQMD"}, {"formula": "YI3", "space_group": "R-3", "share_of_atoms": 0.1, "formation_energy_eV_per_atom": -1.624, "structure_is_from": "the Materials Project"}, {"formula": "Ga", "share_of_atoms": 0.05}], "energy_above_that_mixture_meV_per_atom": 66}, "structure": {"cell": {"a": 8.44, "c": 20.93}, "sites": [["K", "3a", 0, 0, 0], ["K", "3a", 0, 0, 0.4883], ["Y", "3a", 0, 0, 0.7024], ["Ga", "3a", 0, 0, 0.2079], ["I", "9b", 0.011, 0.4041, 0.4492], ["I", "9b", 0.069, 0.7128, 0.2829]], "relaxed_in": "r²SCAN+rVV10", "before_relaxation": {"source": "a calculated one from the Alexandria database", "space_group": "R3", "cell": {"a": 8.546, "c": 21.792}, "sites": [["K", "3a", 0, 0, 0], ["K", "3a", 0, 0, 0.4915], ["Y", "3a", 0, 0, 0.7006], ["Ga", "3a", 0, 0, 0.2061], ["I", "9b", 0.0129, 0.4058, 0.4453], ["I", "9b", 0.0727, 0.715, 0.2831]]}}, "notes_on_the_results": {"notes": ["Through its 6 I, Y shares corners with 6 Ga. Through its 6 I, Ga shares corners with 6 Y. That count leaves out K.", "The formation energy is relative to bcc K, hcp Y (ferromagnetic in r²SCAN+rVV10, unlike the real metal; the moments lower that metal by about 40 meV per Y atom), α-Ga and solid I₂.", "No moments survive from a start with parallel spins.", "The band gap is indirect, from the zone-boundary point k = (0, 0, 1.5) to the zone-boundary point k = (0.5, 0, 0.5). The least direct gap lies at the zone-boundary point k = (0.5, 0, 0.5). Here k is in the reciprocal axes of the conventional cell."], "on_the_method": {"known_error": "On compounds with a large volume per atom in our tests, it missed measured formation enthalpies by 0.06 eV per atom and volumes by 1.7% on average. Its competing phases and elements may have used any of our builds. Put on one zero, their energies agreed within 0.13 meV per atom in nine of ten, but about one magnetic run in fifty ended in another state."}}, "run_times": {"relaxation_and_ground_state": ["The learned potential PET-MAD, first guess at the structure, which DFT may not use (10 atoms): 11 s on 4 vCPUs (AMD EPYC).", "Our DFT code, r²SCAN+rVV10 single point, 2 runs (10 atoms): 11 s (16 k-points) and 18 s (3×3×3 k-mesh, spin-polarised) on 4 vCPUs (Intel Xeon).", "Our DFT code, r²SCAN+rVV10 relaxation, 2 runs (10 atoms): 12 s (98 k-points, 2 steps) and 15 s (3×3×3 k-mesh, 6 steps) on 16 vCPUs (Intel Xeon).", "Our DFT code, r²SCAN+rVV10 single point with band energies, 2 runs (10 atoms, 3×3×3 k-mesh): 6 s (bands at 36 k-points) and 11 s (bands at 44 k-points) on 16 vCPUs.", "Our DFT code, r²SCAN+rVV10+SOC single point with band energies (10 atoms, 16 k-points, bands at 9 k-points): 20 s on 16 vCPUs (Intel Xeon).", "Together these used 20 vCPU-minutes."]}}